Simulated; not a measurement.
{"formula": "C10H15N5O2", "space_group": "P-1", "property": "orbital make-up of the electronic states", "method": {"name": "r²SCAN+rVV10, with Löwdin's projections of the states", "program": "our DFT code", "known_error": "In our tests on 61 crystals, our DFT code and VASP agreed within 0.05 eV on a centre and 1 point on a share nine times in ten, but another choice of orbitals often changes a share by 10 to 60% of itself, and typically moves a centre by 0.1 eV, or by 0.3 for an early metal's d and 0.7 for a metal's p."}, "notes": ["Our DFT code projects the states on free atoms' orbitals, made orthogonal by Löwdin's method, and our own script averages over energy, so counts and shares are approximate.", "A shell's centre is the mean energy of the middle 80% of its filled states, over all its element's atoms, and its marks are the means around their 10% and 90% points. Its count includes its share of the bonds, so a formally empty shell has one too.", "Energies are from the valence-band top, and states are counted down to −12 eV. A shell may have gaps between its marks, so its centre is a mean and needn't be a level. Weight in a distant band can pull a mark far out, and the centre too.", "The shares of the highest filled and the lowest empty state are means over any states that are degenerate with them. Those within 0.3 eV can differ, since a flatter band nearby can outweigh that state.", "The rest of the states lies in shells that aren't named, such as most elements' outer s, or in no orbital, as between the atoms.", "The remaining notes are on the crystal's structure and ground state.", "In a crystal of molecules, the gap in r²SCAN+rVV10 was typically 35 to 45% narrower than by G₀W₀ in our tests."], "caution": "Some of these results are doubtful; see the notes after them.", "structure": {"cell": {"a": 7.683, "b": 8.535, "c": 9.287, "alpha": 69.67, "beta": 72.64, "gamma": 85.24}, "sites": [["C", "2i", -0.0181, 0.221, 0.3182], ["C", "2i", 0.0874, 0.3214, 0.1472], ["C", "2i", 0.1662, 0.3678, 0.6159], ["C", "2i", 0.1674, 0.1889, 0.7234], ["C", "2i", 0.2347, 0.0467, 0.9702], ["C", "2i", 0.2834, 0.0766, 0.0999], ["C", "2i", 0.2804, 0.2586, 0.091], ["C", "2i", 0.3158, 0.7674, 0.2541], ["C", "2i", 0.3237, 0.9504, 0.2232], ["C", "2i", 0.4267, 0.1459, 0.31], ["H", "2i", 0.0469, 0.9063, 0.671], ["H", "2i", 0.0135, 0.3171, 0.0648], ["H", "2i", 0.0561, 0.2135, 0.4042], ["H", "2i", 0.0338, 0.1269, 0.7677], ["H", "2i", 0.0611, 0.4366, 0.6763], ["H", "2i", 0.1485, 0.7213, 0.6467], ["H", "2i", 0.1009, 0.4529, 0.1334], ["H", "2i", 0.1379, 0.3733, 0.5058], ["H", "2i", 0.2067, 0.7092, 0.3642], ["H", "2i", 0.2657, 0.1144, 0.6642], ["H", "2i", 0.2905, 0.7408, 0.1562], ["H", "2i", 0.2978, 0.43, 0.5832], ["H", "2i", 0.3472, 0.3395, 0.9696], ["H", "2i", 0.4116, 0.8957, 0.4318], ["H", "2i", 0.4429, 0.7104, 0.2747], ["O", "2i", 0.2116, 0.9136, 0.956], ["O", "2i", 0.2184, 0.1945, 0.8586], ["N", "2i", 0.381, 0.9868, 0.336], ["N", "2i", 0.3892, 0.272, 0.1912], ["N", "2i", 0.4517, 0.4151, 0.1915], ["N", "2i", 0.4744, 0.6267, 0.6934], ["N", "2i", 0.4874, 0.7945, 0.615]], "relaxed_in": "r²SCAN+rVV10", "starting_structure": "a measured one from the Crystallography Open Database"}, "values": {"filled_shells": {"C 2p": {"electrons_per_atom": 2.7, "centre_eV": -5.24, "lower_mark_eV": -9.0, "upper_mark_eV": -2.4}, "H 1s": {"electrons_per_atom": 0.7, "centre_eV": -5.37, "lower_mark_eV": -10.2, "upper_mark_eV": -2.8}, "O 2p": {"electrons_per_atom": 4.5, "centre_eV": -3.99, "lower_mark_eV": -8.2, "upper_mark_eV": -1.2}, "N 2p": {"electrons_per_atom": 3.1, "centre_eV": -4.98, "lower_mark_eV": -10.0, "upper_mark_eV": -1.7}}, "shares_within_0.3_eV_of_the_valence_band_top_percent": {"C 2p": 48, "N 2p": 38, "O 2p": 8, "H 1s": 4, "the rest": 2}, "shares_within_0.3_eV_of_the_conduction_band_bottom_percent": {"C 2p": 61, "O 2p": 16, "N 2p": 14, "H 1s": 6, "the rest": 4}, "shares_of_the_highest_filled_state_percent": {"C 2p": 48, "N 2p": 38, "O 2p": 8, "H 1s": 4, "the rest": 2}, "shares_of_the_lowest_empty_state_percent": {"C 2p": 61, "O 2p": 16, "N 2p": 14, "H 1s": 6, "the rest": 4}}, "ground_state": {"method": "r²SCAN+rVV10", "program": "our DFT code", "energy_above_hull_meV_per_atom": 224, "magnetic_order": "none"}, "notes_on_the_results": {"notes": ["What a shell has below the lowest energy that is counted, as in the 2s bands of N, O and F, is left out, so its count can be short. That limit may run through a band here, so the marks and centres of H 1s and N 2p may depend on it.", "The remaining notes are on the crystal's structure and ground state.", "Its volume ends 11% smaller than in the measured structure from which it began. The calculation leaves out thermal and zero-point expansion."]}, "run_times": {"this_property": ["Our DFT code, r²SCAN+rVV10 single point with density of states (64 atoms, 36 k-points, 392-point k-mesh for the density of states): 3.4 min on 16 vCPUs (Intel Xeon)."]}}